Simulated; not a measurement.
{"formula": "Pd3ZnIn2", "space_group": "P4/mmm", "property": "orbital make-up of the electronic states", "method": {"name": "r²SCAN, with Löwdin's projections of the states", "program": "our DFT code", "known_error": "In our tests on 61 crystals, our DFT code and VASP agreed within 0.05 eV on a centre and 1 point on a share nine times in ten, but another choice of orbitals often changes a share by 10 to 60% of itself, and typically moves a centre by 0.1 eV, or by 0.3 for an early metal's d and 0.7 for a metal's p."}, "notes": ["Our DFT code projects the states on free atoms' orbitals, made orthogonal by Löwdin's method, and our own script averages over energy, so counts and shares are approximate.", "A shell's centre is the mean energy of the middle 80% of its filled states, over all its element's atoms, and its marks are the means around their 10% and 90% points. Its count includes its share of the bonds, so a formally empty shell has one too.", "In our tests against measurement (in arXiv:1505.05245 and arXiv:2007.11150), r²SCAN put the d states of Zn and Cd 1.6 to 3.2 eV too high.", "Energies are from the Fermi level, and states are counted down to −12 eV, or −17 for Zn 3d, In 5s and In 5p. A shell may have gaps between its marks, so its centre is a mean and needn't be a level. Weight in a distant band can pull a mark far out, and the centre too.", "Densities of states are of both spins, and are converged to about 5%, except beside narrow peaks and in dips. Those at the Fermi level are averaged over about 0.1 eV, so beside a steep edge they take in its tail.", "The rest of the states lies in shells that aren't named, such as most elements' outer s, or in no orbital, as between the atoms. Most metals' empty p shells aren't projected on, so their neighbours' counts and shares take in part of that weight.", "These states are calculated without spin–orbit coupling, which would split In 5p."], "structure": {"cell": {"a": 3.188, "c": 9.605}, "sites": [["Pd", "1a", 0, 0, 0], ["Pd", "2g", 0, 0, 0.3495], ["Zn", "1d", 0.5, 0.5, 0.5], ["In", "2h", 0.5, 0.5, 0.176]], "relaxed_in": "r²SCAN", "starting_structure": "a calculated one from the Alexandria database"}, "values": {"filled_shells": {"Pd 4d": {"electrons_per_atom": 9.4, "centre_eV": -3.3, "lower_mark_eV": -5.0, "upper_mark_eV": -1.9}, "Zn 3d": {"electrons_per_atom": 10.0, "centre_eV": -7.44, "lower_mark_eV": -7.7, "upper_mark_eV": -6.8}, "In 5s": {"electrons_per_atom": 1.0, "centre_eV": -6.82, "lower_mark_eV": -9.2, "upper_mark_eV": -2.3}, "In 5p": {"electrons_per_atom": 2.2, "centre_eV": -3.95, "lower_mark_eV": -7.7, "upper_mark_eV": -0.6}}, "states_at_the_fermi_level_per_eV_per_atom": 0.33, "mean_states_per_eV_per_atom_in_ranges_from_the_fermi_level": {"−1.5 to 0 eV": 0.36, "−0.3 to 0 eV": 0.36, "0 to 0.3 eV": 0.32, "0 to 1.5 eV": 0.28}, "shares_at_the_fermi_level_percent": {"Pd 4d": 33, "In 5p": 33, "In 5s": 8, "the rest": 26}, "states_at_the_fermi_level_per_eV_per_atom_of_its_element": {"Pd 4d": 0.21, "Zn 3d": 0.008, "In 5s": 0.08, "In 5p": 0.32}}, "ground_state": {"method": "r²SCAN", "program": "our DFT code", "energy_above_hull_meV_per_atom": 25, "magnetic_order": "none"}, "notes_on_the_results": {"notes": ["Within 1.5 eV of the Fermi level the density of states, per eV and atom and averaged over about 0.1 eV, is highest (0.49) at −0.95 eV. It stays above half of that from −1.18 to +1.23 eV. Within 1.5 eV of the Fermi level it is lowest (0.18) at −1.40 eV."]}, "run_times": {"this_property": ["Our DFT code, r²SCAN single point with density of states (6 atoms, 484 k-points, 3,087-point k-mesh for the density of states): 31 s on 4 vCPUs (AMD EPYC)."]}}